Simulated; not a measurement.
{"formula": "Ba2SrTe3", "space_group": "P-3m1", "property": "relaxed structure and formation energy", "method": {"name": "r²SCAN+rVV10", "program": "dft", "known_error": "On compounds with a large volume per atom in our tests, it missed measured formation enthalpies by 0.06 eV per atom and volumes by 1.7% on average. Its competing phases and elements may have used any of our builds. Put on one zero, their energies agreed within 0.13 meV per atom in nine of ten, but about one magnetic run in fifty ended in another state."}, "notes": ["A learned potential took the relaxation's first steps, and DFT finished it. No distortion of lower symmetry was looked for, except any that an order of spins or orbitals brings, so the crystal may be unstable against one.", "The values with spin–orbit coupling rest on a further run, with no atom moved. All the others leave it out.", "The hull is built from a list of measured and predicted phases of these elements, in the same method. Most of those were relaxed by a learned potential and then loosely by DFT, which in a few left the potential's cell as it was.", "A label such as Te1 counts that element's sites, in the structure's order.", "The formation energy is relative to bcc Ba, fcc Sr (ferromagnetic in r²SCAN+rVV10, unlike the real metal; the moments lower that metal by about 8 meV per Sr atom) and trigonal Te.", "Our list of phases has no other structure of this formula, so none was compared.", "The gap in r²SCAN+rVV10 is typically 20 to 30% too narrow, by our tests.", "With spin–orbit coupling a gap in r²SCAN+rVV10 is usually too narrow, so it needn't be nearer the real one than the gap without."], "structure": {"cell": {"a": 4.876, "c": 11.961}, "sites": [["Ba", "2d", "1/3", "2/3", 0.3277], ["Sr", "1a", 0, 0, 0], ["Te", "1b", 0, 0, 0.5], ["Te", "2d", "1/3", "2/3", 0.8446]], "relaxed_in": "r²SCAN+rVV10", "before_relaxation": {"source": "a calculated one from the Open Quantum Materials Database", "space_group": "P-3m1", "cell": {"a": 4.919, "c": 12.057}, "sites": [["Ba", "2d", "1/3", "2/3", 0.3277], ["Sr", "1a", 0, 0, 0], ["Te", "1b", 0, 0, 0.5], ["Te", "2d", "1/3", "2/3", 0.8448]]}}, "values": {"formation_energy_eV_per_atom": -2.083, "energy_above_hull_meV_per_atom": 6, "cohesive_energy_eV_per_atom": 4.4, "band_gap_eV": 1.92, "gap_is_direct": false, "least_direct_gap_eV": 2.41, "density_g_per_cm3": 5.02, "volume_Å3_per_atom": 41.05, "magnetic_order": "none", "formation_energy_with_spin_orbit_eV_per_atom": -2.076, "band_gap_with_spin_orbit_eV": 1.66, "least_direct_gap_with_spin_orbit_eV": 2.16, "dimensions_of_bonding": 3, "is_polar": false, "nearest_neighbours_Å": {"Sr–Te": 3.37, "Ba–Te": 3.49}, "neighbours": {"Ba": "6 Te at 3.49 Å [BaTe₆ octahedron]", "Sr": "6 Te at 3.37 Å [SrTe₆ octahedron]", "Te1": "6 Ba at 3.49 Å", "Te2": "3 Sr at 3.37 Å and 3 Ba at 3.49 Å"}, "lowest_mixture_of_other_formulas": [{"formula": "BaTe", "space_group": "Fm-3m", "share_of_atoms": 0.667, "formation_energy_eV_per_atom": -2.114, "structure_is_from": "the Materials Project"}, {"formula": "SrTe", "space_group": "Fm-3m", "share_of_atoms": 0.333, "formation_energy_eV_per_atom": -2.04, "structure_is_from": "the Materials Project"}], "energy_above_that_mixture_meV_per_atom": 6}, "notes_on_the_results": {"notes": ["Through its 6 Te, Ba shares edges with 9 Ba and 3 Sr, and corners with 3 Ba (Ba–Te–Ba 180°) and 3 Sr. Through its 6 Te, Sr shares edges with 6 Ba and 6 Sr, and corners with 6 Ba.", "The relaxed crystal is itself among the listed phases, one from OQMD.", "No moments survive from a start with parallel spins.", "The band gap is indirect, from Γ to M. The least direct gap lies at M."]}, "run_times": {"relaxation_and_ground_state": ["The learned potential PET-MAD, first guess at the structure, which DFT may not use (6 atoms): 9 s on 4 vCPUs (AMD EPYC).", "r²SCAN+rVV10 single point, 2 runs (6 atoms): 10 s (50 k-points, spin-polarised) and 10 s (36 k-points) on 4 vCPUs (AMD EPYC).", "r²SCAN+rVV10 relaxation (6 atoms, 50 k-points, 5 steps): 10 s on 4 vCPUs (AMD EPYC).", "r²SCAN+rVV10 relaxation (6 atoms, 243 k-points, 3 steps): 8 s on 16 vCPUs (AMD EPYC).", "r²SCAN+rVV10 single point with band energies, 2 runs (6 atoms, 50 k-points): 12 s (bands at 20 k-points) and 13 s (bands at 52 k-points) on 4 vCPUs (AMD EPYC).", "r²SCAN+rVV10+SOC single point with band energies (6 atoms, 36 k-points, bands at 8 k-points): 16 s on 4 vCPUs (AMD EPYC).", "r²SCAN+rVV10+SOC single point with band energies (6 atoms, 36 k-points, with a search for the band edges over many further k-points): 8 s on 16 vCPUs (AMD EPYC).", "Together these used 9.6 vCPU-minutes."]}}